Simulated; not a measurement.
{"series": "Bi on Ge in Si₃Ge", "what_changes": "the dopant's concentration, and with it the shape of its ordered array", "about": "These values are gathered from the members' own records, and the series may have further members that aren't given here. A pair of members is compared in the methods that have both. The methods disagree on it if two put it in opposite orders, each by more than any stated margin, and it's otherwise too close to tell if one is within that margin. Signs are counted likewise. A percentage is null where the mean size is within the margin. Agreement between methods doesn't show that they're right.", "quantities": [{"quantity": "free electrons for each dopant, with holes negative", "methods_and_checks": ["Plane-wave PAW calculations in VASP 6.6.1 (our patched build) of ordered supercells with the undoped lattice, on r²SCAN's structures (with rVV10 in a layered host), with no spin–orbit coupling. Our own script unfolds their bands onto the host's."], "members": [{"member": "1.56% of the Ge sites (1.9×10²⁰ cm⁻³)", "r²SCAN": 1.0, "TASK": 1.0, "LAK": 1.0}, {"member": "2.08% of the Ge sites (2.5×10²⁰ cm⁻³)", "r²SCAN": 1.0, "TASK": 1.0, "LAK": 1.0}, {"member": "3.12% of the Ge sites (3.8×10²⁰ cm⁻³)", "note": "In HSE06, r²SCAN, TASK and LAK its effect on the Fermi level is uncertain.", "HSE06": 1.0, "r²SCAN": 1.0, "TASK": 1.0, "LAK": 1.0}, {"member": "6.25% of the Ge sites (7.5×10²⁰ cm⁻³)", "HSE06": 1.0, "r²SCAN": 1.0, "TASK": 1.0, "LAK": 1.0}, {"member": "12.5% of the Ge sites (1.5×10²¹ cm⁻³)", "note": "In HSE06, r²SCAN, TASK and LAK its effect on the Fermi level is uncertain.", "HSE06": 1.0, "r²SCAN": 1.0, "TASK": 1.0, "LAK": 1.0}], "agreement": {"margin": 0.15, "all methods": {"on_each_member's_sign": {"agree": 5, "disagree": 0}, "on_each_pair's_order": {"agree": 0, "disagree": 0, "too_close_to_tell": 10}}, "TASK against r²SCAN": {"on_each_member's_sign": {"agree": 5, "disagree": 0}, "on_each_pair's_order": {"agree": 0, "disagree": 0, "too_close_to_tell": 10}, "mean_difference": 0.0, "mean_absolute_difference_as_percent_of_the_mean_size": 0.0, "mean_absolute_difference_in_changes_between_members_as_percent_of_their_mean_size": null}, "LAK against r²SCAN": {"on_each_member's_sign": {"agree": 5, "disagree": 0}, "on_each_pair's_order": {"agree": 0, "disagree": 0, "too_close_to_tell": 10}, "mean_difference": 0.0, "mean_absolute_difference_as_percent_of_the_mean_size": 0.0, "mean_absolute_difference_in_changes_between_members_as_percent_of_their_mean_size": null}, "HSE06 against r²SCAN": {"on_each_member's_sign": {"agree": 3, "disagree": 0}, "on_each_pair's_order": {"agree": 0, "disagree": 0, "too_close_to_tell": 3}, "mean_difference": 0.0, "mean_absolute_difference_as_percent_of_the_mean_size": 0.0, "mean_absolute_difference_in_changes_between_members_as_percent_of_their_mean_size": null}}}, {"quantity": "the change in the gap between the host's band edges, at the undoped lattice, in eV", "methods_and_checks": ["Plane-wave PAW calculations in VASP 6.6.1 (our patched build) of ordered supercells with the undoped lattice, on r²SCAN's structures (with rVV10 in a layered host), with no spin–orbit coupling. Our own script unfolds their bands onto the host's. None of these functionals has the carriers' dynamical screening, which narrows a real doped crystal's gap, and only the hybrid has part of their exchange. The gap's narrowing by carriers missed our check: for Si in β-Ga₂O₃ and Zn in GaAs, HSE06 gave only about 12% of that inferred from measurements, and the meta-GGAs about 5%. For 11 isovalent dopants in tetrahedral hosts and In₂O₃, HSE06's change of gap, with the lattice free, always had the measured sign, and a median error of 0.02 eV, or 18% (15 to 34% in the meta-GGAs). It missed our check on the differences between one host's dopants. The array's shape matters. For 147 dopants in two shapes of cell, scaled to one concentration, r²SCAN's change of gap differed by a median of 0.012 eV (28% of it), and for one in ten by over 0.04 eV, or more than its own size. The edges are the host's own, at Γ and at M, and each is the mean of any states that the dopant splits, at one k-point of the cell. Its own states, a split-off one or another valley may lie further into the gap."], "members": [{"member": "1.56% of the Ge sites (1.9×10²⁰ cm⁻³)", "r²SCAN": -0.059, "TASK": -0.081, "LAK": -0.072}, {"member": "2.08% of the Ge sites (2.5×10²⁰ cm⁻³)", "r²SCAN": -0.078, "TASK": -0.105, "LAK": -0.096}, {"member": "3.12% of the Ge sites (3.8×10²⁰ cm⁻³)", "note": "In HSE06, r²SCAN, TASK and LAK its effect on the Fermi level is uncertain.", "HSE06": -0.145, "r²SCAN": -0.113, "TASK": -0.15, "LAK": -0.137}, {"member": "6.25% of the Ge sites (7.5×10²⁰ cm⁻³)", "HSE06": -0.226, "r²SCAN": -0.171, "TASK": -0.226, "LAK": -0.198}, {"member": "12.5% of the Ge sites (1.5×10²¹ cm⁻³)", "note": "In HSE06, r²SCAN, TASK and LAK its effect on the Fermi level is uncertain.", "HSE06": -0.406, "r²SCAN": -0.319, "TASK": -0.412, "LAK": -0.363}], "agreement": {"margin": 0.01, "all methods": {"on_each_member's_sign": {"agree": 5, "disagree": 0}, "on_each_pair's_order": {"agree": 10, "disagree": 0}}, "TASK against r²SCAN": {"on_each_member's_sign": {"agree": 5, "disagree": 0}, "on_each_pair's_order": {"agree": 10, "disagree": 0}, "mean_difference": -0.0468, "mean_absolute_difference_as_percent_of_the_mean_size": 31.6, "mean_absolute_difference_in_changes_between_members_as_percent_of_their_mean_size": 27.7}, "LAK against r²SCAN": {"on_each_member's_sign": {"agree": 5, "disagree": 0}, "on_each_pair's_order": {"agree": 10, "disagree": 0}, "mean_difference": -0.0252, "mean_absolute_difference_as_percent_of_the_mean_size": 17.0, "mean_absolute_difference_in_changes_between_members_as_percent_of_their_mean_size": 11.6}, "HSE06 against r²SCAN": {"on_each_member's_sign": {"agree": 3, "disagree": 0}, "on_each_pair's_order": {"agree": 3, "disagree": 0}, "mean_difference": -0.058, "mean_absolute_difference_as_percent_of_the_mean_size": 28.9, "mean_absolute_difference_in_changes_between_members_as_percent_of_their_mean_size": 26.7}}}, {"quantity": "the Fermi level's depth into the conduction band, in eV", "methods_and_checks": ["Plane-wave PAW calculations in VASP 6.6.1 (our patched build) of ordered supercells with the undoped lattice, on r²SCAN's structures (with rVV10 in a layered host), with no spin–orbit coupling. Our own script unfolds their bands onto the host's. The rise of the absorption edge, or of the Fermi level over the valence edge, missed our check: for 10 donors in oxides and GaN, HSE06's was always above the measured one, by a median of 0.24 eV, or 82%, and the meta-GGAs' by 0.23 to 0.29 eV. It had the right order in 39 of the 41 pairs of one lab's samples that differ by over 0.05 eV. Between two shapes of cell, for 120 donors and acceptors in r²SCAN, the dopant's effect on the Fermi level differed by a median of 0.006 eV (2% of its depth), and for one in ten by over 0.04 eV (9%). Its effect on the mass differed by under 4% of the mass for nine in ten."], "members": [{"member": "1.56% of the Ge sites (1.9×10²⁰ cm⁻³)", "r²SCAN": 0.236, "TASK": 0.268, "LAK": 0.209}, {"member": "2.08% of the Ge sites (2.5×10²⁰ cm⁻³)", "r²SCAN": 0.262, "TASK": 0.302, "LAK": 0.232}, {"member": "3.12% of the Ge sites (3.8×10²⁰ cm⁻³)", "note": "In HSE06, r²SCAN, TASK and LAK its effect on the Fermi level is uncertain.", "HSE06": 0.335, "r²SCAN": 0.327, "TASK": 0.378, "LAK": 0.299}, {"member": "6.25% of the Ge sites (7.5×10²⁰ cm⁻³)", "HSE06": 0.544, "r²SCAN": 0.517, "TASK": 0.593, "LAK": 0.495}, {"member": "12.5% of the Ge sites (1.5×10²¹ cm⁻³)", "note": "In HSE06, r²SCAN, TASK and LAK its effect on the Fermi level is uncertain.", "HSE06": 0.758, "r²SCAN": 0.724, "TASK": 0.83, "LAK": 0.698}], "agreement": {"margin": 0.03, "all methods": {"on_each_member's_sign": {"agree": 5, "disagree": 0}, "on_each_pair's_order": {"agree": 9, "disagree": 0, "too_close_to_tell": 1}}, "TASK against r²SCAN": {"on_each_member's_sign": {"agree": 5, "disagree": 0}, "on_each_pair's_order": {"agree": 9, "disagree": 0, "too_close_to_tell": 1}, "mean_difference": 0.061, "mean_absolute_difference_as_percent_of_the_mean_size": 14.8, "mean_absolute_difference_in_changes_between_members_as_percent_of_their_mean_size": 14.9}, "LAK against r²SCAN": {"on_each_member's_sign": {"agree": 5, "disagree": 0}, "on_each_pair's_order": {"agree": 9, "disagree": 0, "too_close_to_tell": 1}, "mean_difference": -0.0266, "mean_absolute_difference_as_percent_of_the_mean_size": 6.4, "mean_absolute_difference_in_changes_between_members_as_percent_of_their_mean_size": 1.5}, "HSE06 against r²SCAN": {"on_each_member's_sign": {"agree": 3, "disagree": 0}, "on_each_pair's_order": {"agree": 3, "disagree": 0}, "mean_difference": 0.023, "mean_absolute_difference_as_percent_of_the_mean_size": 4.4, "mean_absolute_difference_in_changes_between_members_as_percent_of_their_mean_size": 6.5}}}, {"quantity": "the electrons' optical mass, in free electron masses", "methods_and_checks": ["Plane-wave PAW calculations in VASP 6.6.1 (our patched build) of ordered supercells with the undoped lattice, on r²SCAN's structures (with rVV10 in a layered host), with no spin–orbit coupling. Our own script unfolds their bands onto the host's. The masses missed our check against measured plasma energies: for 10 pairs of host and dopant, HSE06's median error was 32%, and the meta-GGAs' 19 to 34%. In HSE06, Mo in In₂O₃ got no mass, and counts as a miss. P in Ge was within 1%, Sn in In₂O₃ about 10% too light, C in GaAs 45% too heavy, and Nb in SrTiO₃ 65% too light. Two labs' masses for Al in ZnO themselves differ by a factor of 1.8. Between two shapes of cell, for 120 donors and acceptors in r²SCAN, the dopant's effect on the Fermi level differed by a median of 0.006 eV (2% of its depth), and for one in ten by over 0.04 eV (9%). Its effect on the mass differed by under 4% of the mass for nine in ten."], "members": [{"member": "1.56% of the Ge sites (1.9×10²⁰ cm⁻³)", "r²SCAN": 0.452, "TASK": 0.447, "LAK": 0.453}, {"member": "2.08% of the Ge sites (2.5×10²⁰ cm⁻³)", "r²SCAN": 0.426, "TASK": 0.438, "LAK": 0.445}, {"member": "3.12% of the Ge sites (3.8×10²⁰ cm⁻³)", "note": "In HSE06, r²SCAN, TASK and LAK its effect on the Fermi level is uncertain.", "HSE06": 0.399, "r²SCAN": 0.415, "TASK": 0.413, "LAK": 0.424}, {"member": "6.25% of the Ge sites (7.5×10²⁰ cm⁻³)", "HSE06": 0.422, "r²SCAN": 0.438, "TASK": 0.426, "LAK": 0.451}, {"member": "12.5% of the Ge sites (1.5×10²¹ cm⁻³)", "note": "In HSE06, r²SCAN, TASK and LAK its effect on the Fermi level is uncertain.", "HSE06": 0.419, "r²SCAN": 0.444, "TASK": 0.433, "LAK": 0.455}], "agreement": {"margin": 0.04, "all methods": {"on_each_member's_sign": {"agree": 5, "disagree": 0}, "on_each_pair's_order": {"agree": 0, "disagree": 0, "too_close_to_tell": 10}}, "TASK against r²SCAN": {"on_each_member's_sign": {"agree": 5, "disagree": 0}, "on_each_pair's_order": {"agree": 0, "disagree": 0, "too_close_to_tell": 10}, "mean_difference": -0.0036, "mean_absolute_difference_as_percent_of_the_mean_size": 1.9, "mean_absolute_difference_in_changes_between_members_as_percent_of_their_mean_size": null}, "LAK against r²SCAN": {"on_each_member's_sign": {"agree": 5, "disagree": 0}, "on_each_pair's_order": {"agree": 0, "disagree": 0, "too_close_to_tell": 10}, "mean_difference": 0.0106, "mean_absolute_difference_as_percent_of_the_mean_size": 2.4, "mean_absolute_difference_in_changes_between_members_as_percent_of_their_mean_size": null}, "HSE06 against r²SCAN": {"on_each_member's_sign": {"agree": 3, "disagree": 0}, "on_each_pair's_order": {"agree": 0, "disagree": 0, "too_close_to_tell": 3}, "mean_difference": -0.019, "mean_absolute_difference_as_percent_of_the_mean_size": 4.4, "mean_absolute_difference_in_changes_between_members_as_percent_of_their_mean_size": null}}}, {"quantity": "the electrons' optical mass over that of the undoped host's rigid bands with as many, less one, in %", "methods_and_checks": ["Plane-wave PAW calculations in VASP 6.6.1 (our patched build) of ordered supercells with the undoped lattice, on r²SCAN's structures (with rVV10 in a layered host), with no spin–orbit coupling. Our own script unfolds their bands onto the host's. Between two shapes of cell, for 120 donors and acceptors in r²SCAN, the dopant's effect on the Fermi level differed by a median of 0.006 eV (2% of its depth), and for one in ten by over 0.04 eV (9%). Its effect on the mass differed by under 4% of the mass for nine in ten."], "members": [{"member": "1.56% of the Ge sites (1.9×10²⁰ cm⁻³)", "r²SCAN": 1.0, "TASK": 0.0, "LAK": 2.0}, {"member": "2.08% of the Ge sites (2.5×10²⁰ cm⁻³)", "r²SCAN": -2.0, "TASK": -2.0, "LAK": -1.0}, {"member": "3.12% of the Ge sites (3.8×10²⁰ cm⁻³)", "note": "In HSE06, r²SCAN, TASK and LAK its effect on the Fermi level is uncertain.", "HSE06": -5.0, "r²SCAN": -3.0, "TASK": -4.0, "LAK": -3.0}, {"member": "6.25% of the Ge sites (7.5×10²⁰ cm⁻³)", "HSE06": -2.0, "r²SCAN": -1.0, "TASK": -1.0, "LAK": 0.0}, {"member": "12.5% of the Ge sites (1.5×10²¹ cm⁻³)", "note": "In HSE06, r²SCAN, TASK and LAK its effect on the Fermi level is uncertain.", "HSE06": -6.0, "r²SCAN": -3.0, "TASK": -4.0, "LAK": -3.0}], "agreement": {"margin": 8.0, "all methods": {"on_each_member's_sign": {"agree": 0, "disagree": 0, "too_close_to_tell": 5}, "on_each_pair's_order": {"agree": 0, "disagree": 0, "too_close_to_tell": 10}}, "TASK against r²SCAN": {"on_each_member's_sign": {"agree": 0, "disagree": 0, "too_close_to_tell": 5}, "on_each_pair's_order": {"agree": 0, "disagree": 0, "too_close_to_tell": 10}, "mean_difference": -0.6, "mean_absolute_difference_as_percent_of_the_mean_size": null, "mean_absolute_difference_in_changes_between_members_as_percent_of_their_mean_size": null}, "LAK against r²SCAN": {"on_each_member's_sign": {"agree": 0, "disagree": 0, "too_close_to_tell": 5}, "on_each_pair's_order": {"agree": 0, "disagree": 0, "too_close_to_tell": 10}, "mean_difference": 0.6, "mean_absolute_difference_as_percent_of_the_mean_size": null, "mean_absolute_difference_in_changes_between_members_as_percent_of_their_mean_size": null}, "HSE06 against r²SCAN": {"on_each_member's_sign": {"agree": 0, "disagree": 0, "too_close_to_tell": 3}, "on_each_pair's_order": {"agree": 0, "disagree": 0, "too_close_to_tell": 3}, "mean_difference": -2.0, "mean_absolute_difference_as_percent_of_the_mean_size": null, "mean_absolute_difference_in_changes_between_members_as_percent_of_their_mean_size": null}}}, {"quantity": "the change in the gap once the lattice is free, in eV", "methods_and_checks": ["Plane-wave PAW calculations in VASP 6.6.1 (our patched build) of ordered supercells with the undoped lattice, on r²SCAN's structures (with rVV10 in a layered host), with no spin–orbit coupling. Our own script unfolds their bands onto the host's. None of these functionals has the carriers' dynamical screening, which narrows a real doped crystal's gap, and only the hybrid has part of their exchange. The gap's narrowing by carriers missed our check: for Si in β-Ga₂O₃ and Zn in GaAs, HSE06 gave only about 12% of that inferred from measurements, and the meta-GGAs about 5%. For 11 isovalent dopants in tetrahedral hosts and In₂O₃, HSE06's change of gap, with the lattice free, always had the measured sign, and a median error of 0.02 eV, or 18% (15 to 34% in the meta-GGAs). It missed our check on the differences between one host's dopants. The array's shape matters. For 147 dopants in two shapes of cell, scaled to one concentration, r²SCAN's change of gap differed by a median of 0.012 eV (28% of it), and for one in ten by over 0.04 eV, or more than its own size. The edges are the host's own, at Γ and at M, and each is the mean of any states that the dopant splits, at one k-point of the cell. Its own states, a split-off one or another valley may lie further into the gap. To that is added the undoped host's change of gap, in r²SCAN, under the strain that would free the doped cell."], "members": [{"member": "3.12% of the Ge sites (3.8×10²⁰ cm⁻³)", "note": "In HSE06, r²SCAN, TASK and LAK its effect on the Fermi level is uncertain.", "HSE06": -0.144, "r²SCAN": -0.111, "TASK": -0.149, "LAK": -0.136}, {"member": "6.25% of the Ge sites (7.5×10²⁰ cm⁻³)", "HSE06": -0.218, "r²SCAN": -0.163, "TASK": -0.219, "LAK": -0.19}, {"member": "12.5% of the Ge sites (1.5×10²¹ cm⁻³)", "note": "In HSE06, r²SCAN, TASK and LAK its effect on the Fermi level is uncertain.", "HSE06": -0.382, "r²SCAN": -0.294, "TASK": -0.388, "LAK": -0.339}], "agreement": {"margin": 0.01, "all methods": {"on_each_member's_sign": {"agree": 3, "disagree": 0}, "on_each_pair's_order": {"agree": 3, "disagree": 0}}, "r²SCAN against HSE06": {"on_each_member's_sign": {"agree": 3, "disagree": 0}, "on_each_pair's_order": {"agree": 3, "disagree": 0}, "mean_difference": 0.0587, "mean_absolute_difference_as_percent_of_the_mean_size": 23.7, "mean_absolute_difference_in_changes_between_members_as_percent_of_their_mean_size": 23.1}, "TASK against HSE06": {"on_each_member's_sign": {"agree": 3, "disagree": 0}, "on_each_pair's_order": {"agree": 3, "disagree": 0}, "mean_difference": -0.004, "mean_absolute_difference_as_percent_of_the_mean_size": 1.6, "mean_absolute_difference_in_changes_between_members_as_percent_of_their_mean_size": 2.1}, "LAK against HSE06": {"on_each_member's_sign": {"agree": 3, "disagree": 0}, "on_each_pair's_order": {"agree": 3, "disagree": 0}, "mean_difference": 0.0263, "mean_absolute_difference_as_percent_of_the_mean_size": 10.6, "mean_absolute_difference_in_changes_between_members_as_percent_of_their_mean_size": 14.7}}}, {"quantity": "the lattice's mean linear strain over the dopants' density, in Å³", "methods_and_checks": ["r²SCAN in VASP 6.6.1 (our patched build): the stress of an ordered supercell, relaxed at the undoped lattice, over the host's stiffness. Against measured lattices, for 17 dopants in Si, Ge, diamond, GaAs, GaSb and two oxides, the median error in the strain over the dopants' density was 0.25 Å³, or 9%, with every sign right, which passed our check. In those oxides, Nb's in SrTiO₃ was 1% too large, and Sn's in In₂O₃ 37% too small. It has no layered host. "], "members": [{"member": "3.12% of the Ge sites (3.8×10²⁰ cm⁻³)", "note": "In HSE06, r²SCAN, TASK and LAK its effect on the Fermi level is uncertain.", "r²SCAN": 3.96}, {"member": "6.25% of the Ge sites (7.5×10²⁰ cm⁻³)", "r²SCAN": 3.99}, {"member": "12.5% of the Ge sites (1.5×10²¹ cm⁻³)", "note": "In HSE06, r²SCAN, TASK and LAK its effect on the Fermi level is uncertain.", "r²SCAN": 4.06}]}]}